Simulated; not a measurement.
{"formula": "Ca2Pd6B", "space_group": "Fm-3m", "property": "orbital make-up of the electronic states", "method": {"name": "r²SCAN, with Löwdin's projections of the states", "program": "our DFT code", "known_error": "In our tests on 61 crystals, our DFT code and VASP agreed within 0.05 eV on a centre and 1 point on a share nine times in ten, but another choice of orbitals often changes a share by 10 to 60% of itself, and typically moves a centre by 0.1 eV, or by 0.3 for an early metal's d and 0.7 for a metal's p."}, "notes": ["Our DFT code projects the states on free atoms' orbitals, made orthogonal by Löwdin's method, and our own script averages over energy, so counts and shares are approximate.", "A shell's centre is the mean energy of the middle 80% of its filled states, over all its element's atoms, and its marks are the means around their 10% and 90% points. Its count includes its share of the bonds, so a formally empty shell has one too.", "Energies are from the Fermi level, and states are counted down to −12 eV, or −17 for B 2p. A shell may have gaps between its marks, so its centre is a mean and needn't be a level. Weight in a distant band can pull a mark far out, and the centre too.", "Densities of states are of both spins, and are converged to about 5%, except beside narrow peaks and in dips. Those at the Fermi level are averaged over about 0.1 eV, so beside a steep edge they take in its tail.", "The empty d shell of Ca is projected on for the shares, and not for the counts.", "The d shell of Ca is wide enough to take in part of the neighbours' states, so its weight at the Fermi level can be too high."], "caution": "Some of these results are doubtful; see the notes after them.", "structure": {"cell": {"a": 8.303}, "sites": [["Ca", "8c", 0.25, 0.25, 0.25], ["Pd", "24e", 0.2556, 0, 0], ["B", "4a", 0, 0, 0]], "relaxed_in": "r²SCAN", "starting_structure": "a calculated one from the Alexandria database"}, "values": {"filled_shells": {"Pd 4d": {"electrons_per_atom": 9.4, "centre_eV": -2.81, "lower_mark_eV": -4.5, "upper_mark_eV": -1.3}, "B 2p": {"electrons_per_atom": 2.4, "centre_eV": -4.49, "lower_mark_eV": -5.7, "upper_mark_eV": -0.8}}, "states_at_the_fermi_level_per_eV_per_atom": 0.21, "mean_states_per_eV_per_atom_in_ranges_from_the_fermi_level": {"−1.5 to 0 eV": 0.62, "−0.3 to 0 eV": 0.25, "0 to 0.3 eV": 0.16, "0 to 1.5 eV": 0.23}, "shares_at_the_fermi_level_percent": {"Pd 4d": 24, "B 2p": 17, "Ca 3d": 16, "the rest": 43}, "states_at_the_fermi_level_per_eV_per_atom_of_its_element": {"Ca 3d": 0.16, "Pd 4d": 0.076, "B 2p": 0.32}}, "ground_state": {"method": "r²SCAN", "program": "our DFT code", "energy_above_hull_meV_per_atom": 0, "magnetic_order": "none"}, "notes_on_the_results": {"notes": ["Within 1.5 eV of the Fermi level the density of states, per eV and atom and averaged over about 0.1 eV, is highest (1.16) at −0.90 eV. Within 1.5 eV of the Fermi level it is lowest (0.071) at +1.45 eV.", "The rest of the states lies in shells that aren't named, such as most elements' outer s, or in no orbital, as between the atoms. At the Fermi level it is so large that the named shells are a poor description. Most metals' empty p shells aren't projected on, so their neighbours' counts and shares take in part of that weight."]}, "run_times": {"this_property": ["Our DFT code, r²SCAN single point with density of states, 2 runs (9 atoms, 8×8×8 k-mesh, 14×14×14 k-mesh for the density of states): 28 to 29 s each on 4 vCPUs (AMD EPYC).", "Of these, the runs added for the analysis of the shells (methods run: r²SCAN) used 1.9 vCPU-minutes.", "Of these, the runs added for the analysis of the Fermi level (methods run: r²SCAN) used 1.9 vCPU-minutes.", "A calculation may also rest on runs that weren't added for it."]}}